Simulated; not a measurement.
{"formula": "CaZn2Ti2O7", "space_group": "Imm2", "property": "spin–orbit splittings at the band edges", "method": {"name": "r²SCAN with spin–orbit coupling", "program": "dft", "known_error": "In our tests on 11 semiconductors with no atom heavier than tellurium, r²SCAN's split-off energies were typically 5% under the measured ones (in Carrier and Wei, arXiv:cond-mat/0403409), while its gaps are usually too narrow, and its spin splittings have had only one test against measurement (Sakano et al., arXiv:1205.3005)."}, "notes": ["The bands, and so the gap, were made self-consistent with spin–orbit coupling, with no atom moved.", "Coordinates of k are in the reciprocal axes of the conventional cell.", "The remaining notes are on the crystal's structure and ground state.", "In a wide-gap oxide of Ti, V, Nb, Ta, Mo or W, the gap in r²SCAN is typically 0 to 15% below the measured edge of absorption, by our tests."], "values": {"r²SCAN_gap_without_the_coupling_eV": 3.06, "r²SCAN_gap_with_the_coupling_eV": 3.06, "valence_top_at": "zone-boundary point k = (0.5, 0.5, 0.5)", "conduction_bottom_at": "near k = (0.04, 0.96, 0)", "valence_spin_splitting_meV": 0, "conduction_spin_splitting_meV": 3, "conduction_spin_splitting_coefficient_α_eV_Å": "under 0.05"}, "structure": {"cell": {"a": 3.569, "b": 16.103, "c": 4.915}, "sites": [["Ca", "2a", 0, 0, 0], ["Zn", "4d", 0, 0.2799, 0.4422], ["Ti", "4d", 0, 0.389, 0.939], ["O", "2b", 0, 0.5, 0.8087], ["O", "4d", 0, 0.1166, 0.3151], ["O", "4d", 0, 0.2665, 0.8498], ["O", "4d", 0, 0.3985, 0.3032]], "relaxed_in": "r²SCAN", "starting_structure": "a calculated one from the Alexandria database"}, "ground_state": {"method": "r²SCAN", "program": "dft", "energy_above_hull_meV_per_atom": 58, "magnetic_order": "none"}, "notes_on_the_results": {"notes": ["Without the coupling, neither edge is a threefold level that lies clear of the other bands, so no split-off energy is given.", "Spins at the valence edge: the band's two branches lie within 1 meV of each other. The edge is a valley away from the k-points at which time reversal makes them meet, so it has no linear coefficient.", "Spins at the conduction edge: the band's two branches lie 2.9 meV apart. The edge lies 0.075 Å⁻¹ from the zone-boundary point k = (0, 1, 0), where time reversal makes them meet, and under 1 meV lower than the band there. Near that point they have no splitting that is linear in k, or one with a coefficient under 0.05 eV Å. The fit gives about 0.021, which is too small to be resolved here."]}, "run_times": {"this_property": ["r²SCAN+SOC single point with band energies (12 atoms, 80 k-points, with a search for the band edges over many further k-points): 37 s on 16 vCPUs (Intel Xeon)."]}}